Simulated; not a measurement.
{"formula": "KNaPdTe2", "space_group": "Cmc2_1", "property": "Bader charges", "method": {"name": "r²SCAN+rVV10, with Bader's analysis of the density", "program": "our DFT code", "known_error": "In our tests on over 100 crystals, our DFT code's and VASP's mean charges of an element differed by 0.01 e in the median, and by about 0.3 e at most, in perchlorates, where our DFT code's match a calculation with all the electrons."}, "notes": ["A Bader charge is not an oxidation state: in a salt it's usually smaller, and in an alloy it also counts how the atoms share the space.", "Our own script averages the atoms' charges, and gives any maximum of the density on a bond between two like atoms of a non-metal or metalloid to those atoms.", "The values leave out spin–orbit coupling.", "The remaining notes are on the crystal's structure and ground state.", "Without spin–orbit coupling, a narrow gap in r²SCAN+rVV10 of a compound of Sb, Te, Hg or Tl can be too wide as well as too narrow."], "structure": {"cell": {"a": 4.004, "b": 12.109, "c": 12.216}, "sites": [["K", "4a", 0, 0.172, 0], ["Na", "4a", 0, 0.4429, 0.2222], ["Pd", "4a", 0, 0.138, 0.3418], ["Te", "4a", 0, 0.2744, 0.7281], ["Te", "4a", 0, 0.4479, 0.956]], "relaxed_in": "r²SCAN+rVV10", "starting_structure": "a calculated one, made by putting other elements into a structure from the Materials Project or the Crystallography Open Database and relaxing it with the learned potential PET-OMat"}, "values": {"mean_charges_e": {"K": 0.77, "Na": 0.84, "Pd": -0.26, "Te": -0.68}, "mean_basin_volumes_Å3": {"K": 21.1, "Na": 11.2, "Pd": 26.2, "Te": 44.8}}, "ground_state": {"method": "r²SCAN+rVV10", "program": "our DFT code", "energy_above_hull_meV_per_atom": 24, "magnetic_order": "none"}, "run_times": {"this_property": ["Our DFT code, r²SCAN+rVV10 single point with Bader charges (10 atoms, 162 k-points): 84 s on 4 vCPUs (Intel Xeon)."]}}